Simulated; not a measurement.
{"formula": "Cu3MoO5(SO4)", "space_group": "Pnma", "property": "relaxed structure and formation energy", "method": {"name": "r²SCAN+U (U = 3 eV on Cu and 2.7 eV on Mo)", "program": "dft", "known_error": "On oxides, oxysalts and halides of mono- and divalent Cu in our tests, each left out of the fit of its elements' energies, it missed measured formation enthalpies by 0.02 eV per atom on average. Its competing phases and elements may have used any of our builds. Put on one zero, their energies agreed within 0.13 meV per atom in nine of ten, but about one magnetic run in fifty ended in another state."}, "notes": ["The hull is built from a list of measured and predicted phases of these elements, in the same method. Most of those were relaxed by a learned potential and then loosely by DFT, which in a few left the potential's cell as it was.", "The energies of the metals with a U, and of O₂, F₂ and Cl₂, each have a shift that is fitted to measured formation enthalpies.", "A label such as Cu1 counts that element's sites, in the structure's order.", "Our list of phases has no other structure of this formula, so none was compared.", "The relaxed crystal is itself among the listed phases, one from the Materials Project.", "In our tests on ten oxides and oxychlorides of divalent Cu, the gap in r²SCAN with a U missed measured ones by 0.4 eV on average, and was from 1.0 too narrow to 0.4 too wide.", "r²SCAN+U can choose the wrong magnetic order, or give one to a crystal that really has none."], "caution": "Some of these results are doubtful; see the notes after them.", "values": {"formation_energy_eV_per_atom": -1.357, "energy_above_hull_meV_per_atom": 0, "band_gap_eV": 2.08, "gap_is_direct": false, "least_direct_gap_eV": 2.15, "density_g_per_cm3": 4.49, "volume_Å3_per_atom": 12.22, "magnetic_order": "antiferromagnetic", "kind_of_order_is_decided_in_this_method": false, "net_moment_μB_per_formula_unit": 0.0, "dimensions_of_bonding": 3, "is_polar": false, "nearest_neighbours_Å": {"S–O": 1.47, "Mo–O": 1.74, "Cu–O": 1.91}, "neighbours": {"Cu1": "6 O (2 at 1.91, 2 at 2.06 and 2 at 2.43 Å) [CuO₆ octahedron, uneven bonds, angles 76 to 104°]", "Cu2": "5 O (1 at 1.92, 3 at 1.95 and 1 at 2.60 Å) [CuO₄ square]", "Cu3": "6 O at 1.91 to 2.29 Å [CuO₆ octahedron, uneven bonds, angles 77 to 103°]", "Mo": "4 O (1 at 1.74, 1 at 1.76 and 2 at 1.79 Å) [MoO₄ tetrahedron]", "S": "4 O (1 at 1.47 and 3 at 1.48 Å)", "O1 and O3": "1 Mo at 1.74 to 1.76 Å and 1 Cu at 1.91 to 2.01 Å (Mo–O–Cu 138 to 174°)", "O2": "4 Cu (2 at 1.91, 1 at 1.92 and 1 at 1.94 Å)", "O4": "1 S at 1.47 Å and 1 Cu at 1.95 Å (S–O–Cu 143°)", "O5": "1 S at 1.48 Å and 2 Cu at 2.11 and 2.60 Å", "O6": "1 Mo at 1.79 Å and 2 Cu at 1.95 and 2.43 Å", "O7": "1 S at 1.48 Å and 2 Cu at 2.06 and 2.29 Å"}, "shortest_distances_of_other_pairs_Å": {"Cu–Cu": 3.03, "Cu–Mo": 3.5, "Mo–Mo": 4.0}, "lowest_mixture_of_other_formulas": [{"formula": "CuMoO4", "space_group": "P-1", "share_of_atoms": 0.429, "formation_energy_eV_per_atom": -1.559, "structure_is_from": "the Materials Project"}, {"formula": "CuSO4", "space_group": "Pnma", "share_of_atoms": 0.429, "formation_energy_eV_per_atom": -1.33, "structure_is_from": "the Materials Project"}, {"formula": "CuO", "space_group": "C2/c", "share_of_atoms": 0.143, "formation_energy_eV_per_atom": -0.813, "structure_is_from": "the Materials Project"}], "energy_above_that_mixture_meV_per_atom": -3}, "structure": {"cell": {"a": 7.439, "b": 6.843, "c": 13.439}, "sites": [["Cu", "4a", 0, 0, 0], ["Cu", "4c", 0.1542, 0.25, 0.1657], ["Cu", "4c", 0.3298, 0.25, 0.9514], ["Mo", "4c", 0.2444, 0.25, 0.6953], ["S", "4c", 0.1714, 0.25, 0.4075], ["O", "4c", 0.0388, 0.25, 0.6308], ["O", "4c", 0.1052, 0.25, 0.0254], ["O", "4c", 0.1947, 0.25, 0.8217], ["O", "4c", 0.2354, 0.25, 0.3037], ["O", "4c", 0.4729, 0.25, 0.0866], ["O", "8d", 0.1331, 0.5337, 0.1639], ["O", "8d", 0.2426, 0.0746, 0.4591]], "relaxed_in": "r²SCAN+U (U = 3 eV on Cu and 2.7 eV on Mo)", "before_relaxation": {"source": "a calculated one from the Materials Project", "space_group": "Pnma", "cell": {"a": 7.544, "b": 6.88, "c": 13.726}, "sites": [["Cu", "4a", 0, 0, 0], ["Cu", "4c", 0.1566, 0.25, 0.159], ["Cu", "4c", 0.3263, 0.25, 0.9464], ["Mo", "4c", 0.2475, 0.25, 0.6853], ["S", "4c", 0.1677, 0.25, 0.3998], ["O", "4c", 0.0391, 0.25, 0.6247], ["O", "4c", 0.1038, 0.25, 0.0182], ["O", "4c", 0.2012, 0.25, 0.8112], ["O", "4c", 0.2256, 0.25, 0.2965], ["O", "4c", 0.4719, 0.25, 0.0905], ["O", "8d", 0.1296, 0.5308, 0.1515], ["O", "8d", 0.2426, 0.0741, 0.4497]]}}, "notes_on_the_results": {"notes": ["DFT reaches this structure both by itself and after a learned potential has taken the relaxation's first steps. No distortion of lower symmetry was looked for, except any that an order of spins or orbitals brings, so the crystal may be unstable against one.", "Through its 6 O, Cu1 shares edges with 4 Cu, and corners with 2 Cu (Cu–O–Cu 127°), 2 Mo and 2 S. Through its 5 O, Cu2 shares edges with 3 Cu, and corners with 2 Mo and 2 S. Through its 6 O, Cu3 shares edges with 3 Cu, and corners with 2 Mo and 3 S. Through its 4 O, Mo shares corners with 6 Cu. Through its 4 O, S shares corners with 7 Cu.", "The formation energy is relative to Cu's fitted energy, Mo's fitted energy, orthorhombic S₈ and O₂'s fitted energy.", "The magnetic order is undecided, since the lowest states are too close to rank with confidence.", "Occupations of the d shells' natural orbitals, out of 1 for each spin, with U = 3 eV on Cu and 2.7 eV on Mo: Cu1, majority 1.00 × 2, 0.99 × 2, 0.98 and minority 1.00 × 3, 0.99, 0.31; Cu2, majority 1.00, 0.99 × 3, 0.98 and minority 1.00, 0.99 × 2, 0.98, 0.32; Cu3, majority 1.00, 0.99 × 4 and minority 1.00, 0.99 × 3, 0.28; Mo, 0.41, 0.40 × 2, 0.39, 0.38 in both spins.", "The electrons with a U may settle in several states, and this is the lowest that a search found in this cell.", "The band gap is indirect, from the zone-boundary point k = (0, 0.5, 0.5) to the zone-boundary point k = (0.5, 0, 0). The least direct gap lies at Γ. Here k is in the reciprocal axes of the conventional cell."]}, "run_times": {"relaxation_and_ground_state": ["The learned potential PET-MAD, first guess at the structure, which DFT may not use (56 atoms): 25 s on 4 vCPUs (AMD EPYC).", "r²SCAN+U single point, 2 runs (56 atoms, 18 k-points, spin-polarised): 26 to 43 s each on 16 vCPUs.", "r²SCAN+U single point, 5 runs (56 atoms, spin-polarised): from 50 s (8 k-points, light settings) to 2.5 min (72 k-points) on 4 vCPUs, summing to 7.1 min.", "r²SCAN+U search for the lowest filling of the orbitals, 3 runs (56 atoms, 4 k-points, spin-polarised, light settings): 62 s to 12 min each on 4 vCPUs (AMD EPYC), summing to 17 min.", "r²SCAN+U relaxation (56 atoms, 18 k-points, spin-polarised, 8 steps): 4.8 min on 16 vCPUs (AMD EPYC).", "r²SCAN+U relaxation (56 atoms, 8 k-points, spin-polarised, 7 steps): 2.0 min on 4 vCPUs (Intel Xeon 6975P-C).", "r²SCAN+U single point (56 atoms, 18 k-points, light settings): 33 s on 4 vCPUs (AMD EPYC).", "r²SCAN+U single point, 64 runs (spin-polarised): from 13 s (56 atoms, 18 k-points, light settings) to 6.1 min (56 atoms, 72 k-points) on 16 vCPUs, summing to 44 min.", "r²SCAN+U single point with band energies (56 atoms, 72 k-points, bands at 43 k-points, spin-polarised): 6.5 min on 16 vCPUs (Intel Xeon Platinum 8259CL).", "r²SCAN+U single point with band energies (56 atoms, 72 k-points, bands at 37 k-points, spin-polarised): 9 s on one H100 GPU.", "Together these used 17 vCPU-hours and 9 s of an H100."]}}